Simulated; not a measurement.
{"formula": "SiSeS", "space_group": "P2_1/c", "property": "refractive index and optical absorption", "method": {"name": "r²SCAN+rVV10 by independent particles, moved to HSE06's gap, without excitons, local fields, phonons or spin–orbit coupling", "program": "dft", "known_error": "In our tests on 54 crystals with direct gaps over 1.2 eV, it missed the refractive index measured below the gap by 3% on average, while Abbe numbers were about a quarter too high, and absorption near the edge was often only half the measured."}, "notes": ["Local fields would lower the index and the absorption most for light polarised perpendicular to its layers. In our tests on four layered semiconductors, that index less the one within the layers was 0.2 to 0.6 too high, so a large birefringence may be half the real one, and a small one many times too small or of the wrong sign.", "The onsets share the error of HSE06's gap. In our tests on 150 semiconductors to which it gave 1 to 4 eV, HSE06 missed the measured gap by 0.3 eV on average, and was up to about 1 eV too narrow in ionic ones.", "The remaining notes are on the crystal's structure and ground state.", "The gap in r²SCAN+rVV10 is typically 20 to 30% too narrow, by our tests."], "structure": {"cell": {"a": 6.657, "b": 7.685, "c": 6.173, "beta": 108.12}, "sites": [["Si", "4e", 0.1267, 0.1316, 0.1242], ["Se", "4e", 0.2684, 0.129, 0.5122], ["S", "4e", 0.2099, 0.6148, 0.5143]], "relaxed_in": "r²SCAN+rVV10", "starting_structure": "a calculated one, made by putting other elements into a structure from the Materials Project or the Crystallography Open Database and relaxing it with the learned potential PET-OMat"}, "values": {"refractive_index_at_long_wavelengths": 2.27, "electronic_permittivity": 5.14, "refractive_index_at_589_nm": 2.36, "refractive_index_at_589_nm_by_polarisation": {"along a": 2.23, "along b": 2.38, "perpendicular to the ab plane": 2.47}, "birefringence_at_long_wavelengths": 0.199, "birefringence_at_589_nm": 0.237, "abbe_number": 19, "onset_of_direct_absorption_at_1_per_μm_eV": 3.83, "onset_above_band_gap_eV": 0.14, "onset_of_direct_absorption_at_10_per_μm_eV": 4.24, "direct_absorption_at_589_nm_per_μm": 0, "efficiency_of_an_ideal_solar_cell_0.5_μm_thick_by_direct_absorption_percent": 0.2}, "ground_state": {"method": "r²SCAN+rVV10", "program": "dft", "energy_above_hull_meV_per_atom": 5, "magnetic_order": "none"}, "notes_on_the_results": {"notes": ["Every transition is moved up by 0.63 eV, which makes the least direct gap 3.72 eV, as in HSE06. The band gap in HSE06 is 3.70 eV, and without phonons nothing is absorbed between the two.", "The transition across r²SCAN+rVV10's least direct gap, at Γ, is forbidden or nearly so: its Kane energy 2|p|²/m is under 0.01 eV. The first transition at that point whose mean Kane energy is 1 eV or more lies 0.95 eV higher.", "Some polarisation reaches 1 per μm at 3.81 eV, and at 3.90 eV all of them do, a spread of 0.09 eV. The first polarisation lies at 32° from a and the last at 45° from a, 77° apart.", "Up to 11 eV, the mean ε₂, smoothed, has a peak of 9.9 at 6.6 eV."]}, "run_times": {"this_property": ["HSE06 single point with band energies (12 atoms, 20 k-points, bands at 3 k-points): 13 s on 16 vCPUs (AMD EPYC).", "r²SCAN+rVV10 single point with independent-particle optics, 2 runs (12 atoms, 60 k-points): 28 s (1 k-point for the optics, 25 empty bands) and 4.9 min (55 empty bands) on 4 vCPUs (Intel Xeon).", "Together these used 25 vCPU-minutes."]}}